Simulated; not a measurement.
{"formula": "Ga2Te5", "space_group": "I4/m", "property": "Bader charges", "method": {"name": "r²SCAN+rVV10, with Bader's analysis of the density", "program": "our DFT code", "known_error": "In our tests on over 100 crystals, our DFT code's and VASP's mean charges of an element differed by 0.01 e in the median, and by about 0.3 e at most, in perchlorates, where our DFT code's match a calculation with all the electrons."}, "notes": ["Sites are numbered by element in the order of the structure's list, and are given only where an element's atoms differ by 0.05 e or more.", "A Bader charge is not an oxidation state: in a salt it's usually smaller, and in an alloy it also counts how the atoms share the space.", "Our own script averages the atoms' charges, and gives any maximum of the density on a bond between two like atoms of a non-metal or metalloid to those atoms.", "The values leave out spin–orbit coupling.", "The remaining notes are on the crystal's structure and ground state.", "Without spin–orbit coupling, a narrow gap in r²SCAN+rVV10 of a compound of Sb, Te, Hg or Tl can be too wide as well as too narrow."], "caution": "The crystal's structure or ground state is in some doubt; see the notes after the results.", "structure": {"cell": {"a": 8.011, "c": 6.86}, "sites": [["Ga", "4d", 0, 0.5, 0.25], ["Te", "2a", 0, 0, 0], ["Te", "8h", 0.1851, 0.33, 0]], "relaxed_in": "r²SCAN+rVV10", "starting_structure": "a calculated one from the Materials Project"}, "values": {"mean_charges_e": {"Ga": 0.68, "Te": -0.27}, "charges_of_unlike_sites_e": {"Te1": 0.15, "Te2": -0.38}, "mean_basin_volumes_Å3": {"Ga": 16.7, "Te": 37.3}}, "ground_state": {"method": "r²SCAN+rVV10", "program": "our DFT code", "energy_above_hull_meV_per_atom": 0, "magnetic_order": "none"}, "notes_on_the_results": {"notes": ["The remaining notes are on the crystal's structure and ground state.", "Only estimates put some other structures of this formula higher, so one may still be lower. They rest on stored DFT results in our DFT code's r²SCAN, shifted by a fit to the scale of our DFT code's r²SCAN+rVV10. Only the shift depends on structures that a learned potential relaxed."]}, "run_times": {"this_property": ["Our DFT code, r²SCAN+rVV10 single point with Bader charges (7 atoms, 192 k-points): 21 s on 4 vCPUs (AMD EPYC)."]}}